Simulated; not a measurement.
{"formula": "Sc2HfZr2", "space_group": "Cmcm", "property": "relaxed structure and formation energy", "method": {"name": "r²SCAN", "program": "dft", "known_error": "On alloys and other crystals with few anions or none in our tests, it missed measured formation enthalpies by 0.05 eV per atom and volumes by 1.5% on average. Its competing phases and elements may have used any of our builds. Put on one zero, their energies agreed within 0.13 meV per atom in nine of ten, but about one magnetic run in fifty ended in another state."}, "notes": ["A learned potential took the relaxation's first steps, and DFT finished it. No distortion of lower symmetry was looked for, except any that an order of spins or orbitals brings, so the crystal may be unstable against one.", "The values with spin–orbit coupling rest on a further run, with no atom moved. All the others leave it out.", "The hull is built from a list of measured and predicted phases of these elements, in the same method. Most of those were relaxed by a learned potential and then loosely by DFT, which in a few left the potential's cell as it was.", "In our tests the cohesive energies of 22 transition metals missed by 0.4 eV per atom on average, and a compound carries its elements' errors in proportion.", "The states at the Fermi level are averaged over about 0.1 eV.", "A label such as Sc1 counts that element's sites, in the structure's order.", "The formation energy is relative to hcp Sc (ferromagnetic in r²SCAN, unlike the real metal; the moments lower that metal by about 40 meV per Sc atom), hcp Hf and ω-Zr (lower in r²SCAN than its usual form).", "Our list of phases has no other structure of this formula, so none was compared."], "values": {"formation_energy_eV_per_atom": 0.075, "energy_above_hull_meV_per_atom": 93, "cohesive_energy_eV_per_atom": 5.08, "band_gap_eV": 0.0, "states_at_fermi_level_per_eV_per_atom": 1.44, "unenhanced_sommerfeld_coefficient_mJ_per_K2_per_mol_of_atoms": 3.39, "density_g_per_cm3": 6.34, "volume_Å3_per_atom": 23.63, "magnetic_order": "none", "formation_energy_with_spin_orbit_eV_per_atom": 0.072, "band_gap_with_spin_orbit_eV": 0.0, "states_at_fermi_level_with_spin_orbit_per_eV_per_atom": 1.42, "dimensions_of_bonding": 3, "is_polar": false, "nearest_neighbours_Å": {"Sc–Zr": 3.18, "Hf–Zr": 3.19, "Sc–Sc": 3.19}, "neighbours": {"Sc1": "8 Sc (4 at 3.19, 2 at 3.37 and 2 at 3.38 Å), 2 Zr at 3.19 Å and 2 Hf at 3.22 Å [cuboctahedron]", "Sc2": "2 Zr at 3.18 Å, 8 Sc (4 at 3.19, 2 at 3.38 and 2 at 3.40 Å) and 2 Hf at 3.21 Å [cuboctahedron]", "Hf": "8 Zr at 3.19 Å and 4 Sc (2 at 3.21 and 2 at 3.22 Å) [cuboctahedron]", "Zr1": "4 Hf at 3.19 Å and 8 Zr (4 at 3.19, 2 at 3.21 and 2 at 3.22 Å) [cuboctahedron]", "Zr2": "4 Sc (2 at 3.18 and 2 at 3.19 Å), 4 Hf at 3.19 Å and 4 Zr (2 at 3.21 and 2 at 3.22 Å) [cuboctahedron]"}, "lowest_mixture_of_other_formulas": [{"formula": "HfZr2", "space_group": "P6/mmm", "share_of_atoms": 0.6, "formation_energy_eV_per_atom": -0.03, "structure_is_from": "OQMD"}, {"formula": "Sc", "share_of_atoms": 0.4}], "energy_above_that_mixture_meV_per_atom": 93}, "structure": {"cell": {"a": 4.508, "b": 23.212, "c": 4.515}, "sites": [["Sc", "4c", 0, 0.054, 0.25], ["Sc", "4c", 0, 0.4454, 0.25], ["Hf", "4c", 0, 0.653, 0.25], ["Zr", "4c", 0, 0.2501, 0.25], ["Zr", "4c", 0, 0.8486, 0.25]], "relaxed_in": "r²SCAN", "before_relaxation": {"source": "a calculated one from the Alexandria database", "space_group": "Cmcm", "cell": {"a": 4.52, "b": 22.953, "c": 4.515}, "sites": [["Sc", "4c", 0, 0.0539, 0.25], ["Sc", "4c", 0, 0.4457, 0.25], ["Hf", "4c", 0, 0.6521, 0.25], ["Zr", "4c", 0, 0.25, 0.25], ["Zr", "4c", 0, 0.8494, 0.25]]}}, "notes_on_the_results": {"notes": ["No lower state came from starting with parallel or opposed spins. The relaxation ended with a net 0.25 μB in its cell of 10 atoms, which counts as only a trace, so the final run had no spin."]}, "run_times": {"relaxation_and_ground_state": ["The learned potential PET-MAD, first guess at the structure, which DFT may not use (10 atoms): 33 s on 4 vCPUs (Intel Xeon).", "r²SCAN single point, 18 runs (10 atoms): from 28 s (160 k-points, light settings) to 2.6 min (160 k-points, spin-polarised, light settings) on 4 vCPUs (Intel Xeon), summing to 23 min.", "r²SCAN single point, 2 runs (20 atoms, 80 k-points, spin-polarised, light settings): 17 to 34 s each on 16 vCPUs (AMD EPYC).", "r²SCAN relaxation, 2 runs (10 atoms, 160 k-points, spin-polarised, 6 steps): 23 to 26 s each on 16 vCPUs (AMD EPYC).", "r²SCAN single point with band energies (10 atoms, 243 k-points, bands at 177 k-points): 20 s on 16 vCPUs (Intel Xeon).", "r²SCAN single point with density of states (10 atoms, 100 k-points, 800-point k-mesh for the density of states): 6 s on 16 vCPUs (AMD EPYC).", "r²SCAN+SOC single point with density of states (10 atoms, 100 k-points, 800-point k-mesh for the density of states): 26 s on 16 vCPUs (AMD EPYC).", "Together these used 2.2 vCPU-hours."]}}